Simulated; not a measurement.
{"formula": "BaCe2FeS5", "space_group": "I4/mcm", "property": "surface energy and band edges", "of": {"face": "(2 1 3)", "terminations": ["BaFeS, with Ce at 0.22 Å beneath it as cut", "S, with BaFeS at 0.71 Å and CeS at 0.95 Å beneath it as cut"]}, "method": {"name": "r²SCAN on a slab", "program": "dft", "known_error": "Magnets with a gap are untested, and on ten faces of other crystals ionisation energies were on average 0.8 eV too low in r²SCAN and 0.4 eV off in HSE06, and up to 1.7 and 1.1 too low."}, "notes": ["The slab was started in the crystal's magnetic order, and no other was tried at the face.", "Its f electrons can settle in other orbitals than the crystal's, which isn't checked directly. In our tests that moved a metal's surface energy by about 0.1 J/m², and made an oxide's far too high.", "The band edges given are the crystal's own.", "The surface stress is rough: in our test on one face of a metal, it went from 0.8 to 1.9 N/m with the mesh and the thickness.", "The moments are sizes, for each element's outermost atoms, however deep those lie. Each is within a sphere whose radius is about 0.4 of its atom's shortest bond, so a change in that bond at the face changes the value by that alone.", "The cut breaks 10.5 Ce–S (2.79 to 3.14 Å), 7.2 Ba–S (3.38 to 3.41 Å) and 1.3 Fe–S (2.24 to 2.31 Å) bonds per nm², besides 0.7 Ce–Ce (3.65 Å) contacts, for the two new faces together.", "The slab's two sides differ, so its energy and stress are their means, and any pair of numbers is in the order of the terminations.", "The slab's atoms weren't shaken in DFT, so any distortion that orders the orbitals at the face may have been missed. In our tests with a U on six faces whose ions have a choice of orbitals, shaking lowered two surface energies, by 12 and 23%.", "The slab is bare and stoichiometric. A learned potential (PET-OMat) chose its cut and starting positions, from which r²SCAN relaxed it, with its middle held. A reconstruction may have been missed.", "The remaining notes are on the crystal's structure and ground state.", "r²SCAN leaves the 4f electron of trivalent Ce at the Fermi level, which can make an insulator a metal. A partly filled 4f shell has several states in r²SCAN, and a calculation can end in one that is up to 0.1 eV per atom above the lowest.", "Beside the open 4f shell of trivalent Ce, Eu or Yb, the gap in r²SCAN usually opens at the 4f levels, and was 4 to 8 times too narrow in our tests on five oxides.", "r²SCAN can choose the wrong magnetic order, or give one to a crystal that really has none."], "caution": "Some of these results are doubtful; see the notes after them.", "values": {"mean_surface_energy_J_per_m2": 0.72, "ionisation_energy_eV": [3.52, 3.99], "electron_affinity_eV": [3.17, 3.63], "work_function_eV": [3.39, 3.85], "mean_tensile_surface_stress_averaged_over_directions_N_per_m": 0.3, "outer_atoms_move_out_from_slab_middle_A": [{"Fe": -0.32, "Ba": -0.4, "S": -0.17}, {"S": -0.19}], "moment_within_spheres_of_topmost_atoms_μB": [{"Fe": 3.19, "Ce": 1.0}, {"Fe": 3.08, "Ce": 1.0}], "their_moment_within_spheres_in_the_crystal_μB": [{"Fe": 3.2, "Ce": 1.0}, {"Fe": 3.2, "Ce": 1.0}]}, "structure": {"cell": {"a": 7.925, "c": 13.558}, "sites": [["Ba", "4a", 0, 0, 0.25], ["Ce", "8h", 0.1622, 0.6622, 0], ["Fe", "4b", 0, 0.5, 0.25], ["S", "4c", 0, 0, 0], ["S", "16l", 0.149, 0.649, 0.3638]], "relaxed_in": "r²SCAN", "starting_structure": "a calculated one from the Materials Project", "slab": {"atoms": 108, "thickness_A": 16.7, "surface_cell": {"a": 8.8, "b": 17.72, "gamma": 78.3}}}, "ground_state": {"method": "r²SCAN", "program": "dft", "energy_above_hull_meV_per_atom": 6, "magnetic_order": "ferromagnetic", "kind_of_order_is_decided_in_this_method": false}, "notes_on_the_results": {"notes": ["Those differ slightly, which adds to the error of any difference between the runs, and can by itself fail a check.", "The slab has no gap. That may be because its faces have states of their own or charge passes between them, but also because its d or f electrons have filled other orbitals than in the crystal, so all its values are doubtful.", "A calculation of the band edges in HSE06 failed.", "Another cut of this face gives 0.64 J/m², as the mean of its two sides.", "The remaining notes are on the crystal's structure and ground state.", "The magnetic order is undecided, since an order that lay near or below parallel spins in rougher runs has no final run on this structure.", "A distortion to a lower symmetry shifts atoms by up to 0.05 Å, which is averaged out in the structure that is given."]}, "run_times": {"this_property": ["The learned potential PET-OMat, first guess at the structure, which DFT may not use (18 atoms): 7 s on 4 vCPUs (AMD EPYC).", "The learned potential PET-OMat, screening and relaxations of candidate slabs, 4 runs (at most 96 atoms): from 58 s (1 face) to 5.2 min (12 faces) on 16 vCPUs (AMD EPYC), summing to 9.1 min.", "r²SCAN single point, 27 runs (spin-polarised): from 60 s (18 atoms, 104 k-points) to 36 min (72 atoms, 28 k-points, cell with vacuum) on 16 vCPUs, summing to 4.7 h.", "r²SCAN single point, 11 runs (spin-polarised): from 18 min (36 atoms, 280 k-points) to 55 min (108 atoms, 28 k-points, cell with vacuum) on 32 vCPUs (Intel Xeon), summing to 6.6 h.", "r²SCAN relaxation in a fixed cell, 12 runs (spin-polarised, cell with vacuum): from 2.9 min (54 atoms, 9 k-points, 6 steps) to 30 min (54 atoms, 25 k-points, 5 steps) on 16 vCPUs, summing to 1.9 h.", "r²SCAN relaxation in a fixed cell, 6 runs (15 k-points, spin-polarised, cell with vacuum): from 15 min (72 atoms, 5 steps) to 64 min (108 atoms, 8 steps) on 32 vCPUs (Intel Xeon), summing to 3.5 h.", "HSE06 single point with band energies, 2 runs (18 atoms, 16 k-points, bands at 6 k-points, spin-polarised): 37 to 61 min each on 16 vCPUs (AMD EPYC).", "PBEsol+U single point, with its SCF unconverged (18 atoms, 8 k-points, spin-polarised): 3.6 min on 16 vCPUs (AMD EPYC).", "PBEsol+U single point, with its SCF unconverged (18 atoms, 8 k-points, spin-polarised): 9.1 min on 4 vCPUs (AMD EPYC).", "PBEsol+U single point, 2 runs (18 atoms, 8 k-points, spin-polarised): 3.9 to 12 min each on 4 vCPUs (AMD EPYC).", "PBEsol+U search for the lowest filling of the orbitals (18 atoms, 8 k-points, spin-polarised, light settings): 14 min on 4 vCPUs (AMD EPYC).", "r²SCAN single point with band energies (18 atoms, 16 k-points, bands at 1 k-point, spin-polarised): 11 min on 4 vCPUs (Intel Xeon).", "r²SCAN single point with band energies (18 atoms, 48 k-points, bands at 1 k-point, spin-polarised): 5.2 min on 16 vCPUs (Intel Xeon).", "HSE06 single point, with its SCF unconverged, 8 runs (72 atoms, 6 k-points, spin-polarised, cell with vacuum): 56 to 90 min each on 32 vCPUs (Intel Xeon), summing to 10 h.", "HSE06 single point, with its SCF unconverged, 4 runs (36 atoms, 9 k-points, spin-polarised, cell with vacuum): 9.0 to 20 min each on 16 vCPUs, summing to 61 min.", "r²SCAN single point with band energies, 2 runs (108 atoms, 28 k-points, bands at 17 k-points, spin-polarised, cell with vacuum): 36 to 41 min each on 32 vCPUs (Intel Xeon).", "r²SCAN single point with band energies (54 atoms, 49 k-points, bands at 20 k-points, spin-polarised, cell with vacuum): 14 min on 16 vCPUs (AMD EPYC).", "r²SCAN single point (18 atoms, 80 k-points, spin-polarised): 4.3 min on 16 vCPUs (AMD EPYC).", "r²SCAN single point (18 atoms, 490 k-points, spin-polarised): 36 min on 32 vCPUs (Intel Xeon).", "r²SCAN single point, with its SCF unconverged (18 atoms, 490 k-points, spin-polarised): 19 min on 16 vCPUs (AMD EPYC).", "Together these used 872 vCPU-hours.", "These runs were for 7 cuts of its faces together."]}}